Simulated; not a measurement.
{"material": "Al0.67Sc0.33N with La on 8.33% of the cation sites, as a (0001) film at +2% biaxial strain", "wanted": "its permittivity, stiffness and piezoelectric constants", "series": ["Wurtzites with 4 La on cation sites, in a cell of 48 formula units, as a film at +2% strain: the host changes", "Al0.67Sc0.33N with 4 X on cation sites, in a cell of 48 formula units, as a film at +2% strain: the element X changes", "Al0.67Sc0.33N with 4 La on cation sites, in a cell of 48 formula units, as a film: the strain changes", "Al0.67Sc0.33N with n La on cation sites, in a cell of 48 formula units, as a film at +2% strain: the number n changes"], "method": "Plane-wave PAW DFT in our DFT code, at 0 K, in a neutral periodic cell of 48 formula units, Al28Sc16La4N48, with a smooth cutoff centred at 570 eV (510 in HSE06). Structures were searched with the learned potential PET-MAD, and relaxed on the forces of r²SCAN+rVV10. The cations are in one fixed quasi-random arrangement. The film is a bulk cell with no surfaces, whose plane is held at this strain from the same composition's stress-free wurtzite phase (positive is tensile). Its height is free. Values in r²SCAN, PBEsol and LDA are each relaxed again in that functional, on its own lattice. Gaps are between the last filled and the first empty level on four k-points that include Γ, after a search for lower electronic states, and HSE06's are on the r²SCAN+rVV10 structures. Optical permittivities and Born charges are by perturbation theory, on k-points that our DFT code refines. The ions' harmonic response, the stiffness and the Berry phases are by finite differences on the k-point (¼, ¼, ¼).", "definitions": "Permittivities are relative and at fixed strain, stiffnesses are at fixed field, and piezoelectric constants are the proper ones. All are those of one domain, with no part from moving walls, hopping defects or a change of phase. Axis 3 is c, from a cation to the anion that it bonds along c, and the tensors are averaged about it. d33f = e33/C33 and e31f = e31 − e33·C13/C33 are a clamped film's, kt² = e33²/(e33² + ε₀·ε33·C33), and the sound speed is the longitudinal one at open circuit. Stiffnesses are the slopes of the stress in the strained state, and C13 is that of σ3. The effective polar frequency is that at which one vibration with all the Born charges' strength would give the ions' part of the permittivity. The shifts are means along axis 3, for a field or a strain along it, and linearity is tested only there. Coordinations are Hoppe's effective ones.", "known_errors": ["Mean errors of r²SCAN+rVV10 against measurements at room temperature, with marks that were set beforehand: undoped wurtzites' stiffness, 5% on 15 values (mark 10%); undoped wurtzites' piezoelectric constants, 17% on 6 values (mark 20%); undoped wurtzites' static permittivity, 8% on 5 values (mark 15%); AlScN's stiffness, 5% on 14 values (mark 10%) and 8% on 6 changes with doping (mark 50%); AlScN's piezoelectric constants e, 10% on 11 values (mark 20%) and 22% on 2 changes with doping (mark 50%); AlScN's piezoelectric constants d, 13% on 7 values (mark 30%); d33 in wurtzite alloys other than AlScN, 57% on 4 values (mark 30%), which misses; their gain in d33, 37% on 6 changes with doping (mark 50%); AlN alloys' coupling, 36% on 7 values (mark 30%) and 65% on 2 changes with doping (mark 50%), which misses; AlN alloys' sound speed, 6% on 5 values (mark 7%) and 20% on 3 changes with doping (mark 50%); AlN alloys' static permittivity, 19% on 8 values (mark 20%); wurtzites' optical permittivity, 12% on 11 values (mark 10%) and 37% on 5 changes with doping (mark 50%), which misses.", "For AlN and its alloys alone, the sizes were off by these amounts: static permittivity −35 to +15% (9 values); constants e −13 to +24% (14 values); constants d −22 to +28% (9 values); coupling −4 to +94% (7 values); stiffness −16 to +14% (19 values); optical permittivity −6 to −3% (3 values).", "Most alloys' measured values are films' or resonators', and laboratories differ by up to about half, so that error may not all be the method's. Strained films, GaN's piezoelectric constants and hosts other than AlN, GaN and ZnO weren't checked against measurements.", "Against denser k-meshes, in three alloys, the semilocal permittivities, stiffnesses and e33 moved by 0.2% at most, and the shears' e by under 2%.", "In 8 polar cells VASP, along our DFT code's patterns of shifts, differed on average by 12.6% in the ions' part of ε33, 1.2% in e33 and 0.3% in C33.", "In 12 nitride alloys, the standard deviation between two or three quasi-random arrangements was 0 to 8% in e33, 1 to 12% in d33f and 0 to 5% in ε33."], "phases": {"wurtzite": {"static_permittivity_33": {"r²SCAN+rVV10": 16.6, "r²SCAN": 16.6, "PBEsol": 18.05, "LDA": 17.81}, "static_permittivity_11": {"r²SCAN+rVV10": 11.5, "r²SCAN": 11.55, "PBEsol": 12.11, "LDA": 11.92}, "optical_permittivity_33": {"r²SCAN+rVV10": 5.64, "r²SCAN": 5.61, "PBEsol": 6.24, "LDA": 6.2}, "optical_permittivity_11": {"r²SCAN+rVV10": 5.48, "r²SCAN": 5.45, "PBEsol": 6.0, "LDA": 5.98}, "e33_C_per_m2": {"r²SCAN+rVV10": 2.94, "r²SCAN": 2.86, "PBEsol": 3.15, "LDA": 3.25}, "e31_C_per_m2": {"r²SCAN+rVV10": -0.62, "r²SCAN": -0.58, "PBEsol": -0.68, "LDA": -0.73}, "e15_C_per_m2": {"r²SCAN+rVV10": -0.3, "r²SCAN": -0.27, "PBEsol": -0.3, "LDA": -0.32}, "d33f_pm_per_V": {"r²SCAN+rVV10": 16.44, "r²SCAN": 15.95, "PBEsol": 19.77, "LDA": 19.51}, "e31f_C_per_m2": {"r²SCAN+rVV10": -2.63, "r²SCAN": -2.47, "PBEsol": -3.09, "LDA": -3.27}, "thickness_coupling_kt2_percent": {"r²SCAN+rVV10": 24.8, "r²SCAN": 23.7, "PBEsol": 28.0, "LDA": 28.7}, "C33_GPa": {"r²SCAN+rVV10": 179, "r²SCAN": 180, "PBEsol": 159, "LDA": 167}, "C11_GPa": {"r²SCAN+rVV10": 240, "r²SCAN": 239, "PBEsol": 230, "LDA": 241}, "C12_GPa": {"r²SCAN+rVV10": 127, "r²SCAN": 123, "PBEsol": 127, "LDA": 136}, "C13_GPa": {"r²SCAN+rVV10": 122, "r²SCAN": 119, "PBEsol": 122, "LDA": 130}, "C44_GPa": {"r²SCAN+rVV10": 92, "r²SCAN": 92, "PBEsol": 88, "LDA": 91}, "sound_speed_along_c_km_per_s": {"r²SCAN+rVV10": 7.95, "r²SCAN": 7.93, "PBEsol": 7.65, "LDA": 7.76}, "gap_eV": {"r²SCAN+rVV10": 2.86, "r²SCAN": 2.9, "PBEsol": 2.42, "LDA": 2.38, "HSE06": 3.69}, "lattice_constants_A": {"r²SCAN+rVV10": [3.396, 4.976], "r²SCAN": [3.4, 4.994], "PBEsol": [3.4, 4.939], "LDA": [3.374, 4.887]}, "what_explains_them_in_r²SCAN+rVV10": {"c_over_a": 1.465, "mean_u": 0.4077, "least_and_most_buckling_of_a_column_A": [0.13, 0.62], "volume_per_cation_site_A3": 24.85, "density_g_per_cm3": 3.763, "by_element": {"Al": {"coordination": 3.9, "bond_A": 1.933, "bader_charge_e": 2.48, "born_charge_11_33_e": [2.68, 2.78], "shift_against_N_pm_per_MV_per_cm": 0.38, "shift_against_N_pm_per_percent_of_strain": 1.4}, "Sc": {"coordination": 4.1, "bond_A": 2.114, "bader_charge_e": 1.88, "born_charge_11_33_e": [3.02, 3.39], "shift_against_N_pm_per_MV_per_cm": 0.61, "shift_against_N_pm_per_percent_of_strain": 2.26}, "La": {"coordination": 4.2, "bond_A": 2.361, "bader_charge_e": 1.8, "born_charge_11_33_e": [3.8, 3.76], "shift_against_N_pm_per_MV_per_cm": 0.46, "shift_against_N_pm_per_percent_of_strain": 1.2}, "N": {"coordination": 3.6, "bond_A": 1.988, "bader_charge_e": -2.23, "born_charge_11_33_e": [-2.89, -3.06]}}, "mean_stress_in_the_plane_GPa": 4.6, "effective_polar_frequency_11_33_per_cm": [525, 412], "ions'_part_of_the_permittivity_33": {"linear": 10.96, "between fields of ±1 MV/cm": 10.94}, "with_the_ions_clamped": {"e33_C_per_m2": -0.43, "C33_GPa": 329}, "ions'_part_of_e33_C_per_m2": {"linear": 3.37, "between strains of ±0.5%": 3.38}}}}, "changes": {"from": "Al0.67Sc0.33N with La on 8.33% of the cation sites, as a (0001) film at 0% biaxial strain", "the wurtzite phase's static permittivity along c": {"r²SCAN+rVV10": 1.49, "r²SCAN": 1.46, "PBEsol": 1.84, "LDA": 1.8, "methods_agree_on_the_sign": "yes"}, "the wurtzite phase's e33, in C/m²": {"r²SCAN+rVV10": 0.54, "r²SCAN": 0.54, "PBEsol": 0.6, "LDA": 0.59, "methods_agree_on_the_sign": "yes"}, "the wurtzite phase's d33 with its plane clamped, in pm/V": {"r²SCAN+rVV10": 5.22, "r²SCAN": 5.03, "PBEsol": 6.61, "LDA": 6.4, "methods_agree_on_the_sign": "yes"}, "the wurtzite phase's thickness coupling kt², in %": {"r²SCAN+rVV10": 8.1, "r²SCAN": 7.8, "PBEsol": 9.1, "LDA": 9.0, "methods_agree_on_the_sign": "yes"}, "the wurtzite phase's C33, in GPa": {"r²SCAN+rVV10": -34, "r²SCAN": -33, "PBEsol": -34, "LDA": -36, "methods_agree_on_the_sign": "yes"}}, "r²SCAN+rVV10_structure_of_the_wurtzite_phase": {"cell_A": [[10.188, 0.0, 0.0], [0.0, 11.764, 0.0], [0.0, 0.0, 9.951]], "fractional_positions": {"Al": "0.9983 0.0080 0.0030; 0.1630 0.2363 0.0171; 0.9972 0.1516 0.2551; 0.9941 0.9995 0.5016; 0.1536 0.2406 0.4974; 0.9963 0.1463 0.7512; 0.1623 0.9288 0.2527; 0.9968 0.4985 0.5143; 0.9958 0.6738 0.7514; 0.1603 0.9232 0.7530; 0.3373 0.1682 0.2653; 0.5089 0.4054 0.2754; 0.5116 0.2417 0.5042; 0.3347 0.4925 0.0275; 0.4996 0.7639 0.0012; 0.5093 0.9254 0.2564; 0.5099 0.7601 0.5037; 0.4991 0.9162 0.7468; 0.8377 0.2350 0.0146; 0.6651 0.1604 0.2570; 0.6707 0.9972 0.5054; 0.8343 0.2290 0.4985; 0.6725 0.1526 0.7473; 0.8258 0.9288 0.2546; 0.6734 0.5073 0.4956; 0.8316 0.7567 0.5215; 0.6650 0.6857 0.7430; 0.8365 0.9259 0.7474", "Sc": "0.1665 0.3994 0.2427; 0.0014 0.4940 0.0078; 0.1691 0.7594 0.9757; 0.1659 0.7571 0.5169; 0.3253 0.0025 0.0070; 0.4926 0.2499 0.9878; 0.3342 0.9950 0.4784; 0.3309 0.1533 0.7288; 0.5010 0.4191 0.7127; 0.3427 0.6825 0.2315; 0.3350 0.5061 0.4696; 0.3501 0.6723 0.7507; 0.6655 0.0034 0.9901; 0.8314 0.4010 0.2530; 0.8292 0.7701 0.9771; 0.6632 0.6813 0.2583", "La": "0.1840 0.4045 0.7570; 0.9970 0.6851 0.2510; 0.8268 0.3960 0.7439; 0.6475 0.5094 0.9977", "N": "0.9955 0.9973 0.1962; 0.1651 0.2201 0.2075; 0.9957 0.1572 0.4427; 0.1510 0.4065 0.4649; 0.9999 0.9918 0.6916; 0.1466 0.2179 0.6828; 0.0009 0.1673 0.9484; 0.1781 0.4030 0.0085; 0.9978 0.4906 0.2131; 0.1852 0.7823 0.1842; 0.9882 0.6652 0.4904; 0.1465 0.9221 0.4414; 0.0028 0.5179 0.7106; 0.1615 0.7591 0.7301; 0.9953 0.6679 0.9526; 0.1512 0.9353 0.9412; 0.3385 0.0066 0.2289; 0.5023 0.2486 0.2108; 0.3361 0.1790 0.4592; 0.5174 0.4055 0.4686; 0.3308 0.9798 0.6929; 0.5188 0.2352 0.6954; 0.3166 0.1691 0.9427; 0.4602 0.4133 0.9263; 0.3531 0.4910 0.2248; 0.5053 0.7757 0.1900; 0.3467 0.6888 0.4489; 0.5206 0.9148 0.4456; 0.3440 0.5171 0.6707; 0.5134 0.7653 0.6906; 0.3498 0.6550 0.9742; 0.4885 0.9143 0.9376; 0.6640 0.0064 0.2029; 0.8329 0.2223 0.2054; 0.6673 0.1581 0.4481; 0.8346 0.4081 0.4765; 0.6643 0.9941 0.7012; 0.8359 0.2035 0.6838; 0.6783 0.1744 0.9385; 0.8389 0.3937 0.9916; 0.6580 0.4984 0.2403; 0.8112 0.7809 0.1862; 0.6742 0.6763 0.4660; 0.8329 0.9179 0.4518; 0.6581 0.5286 0.6966; 0.8336 0.7627 0.7140; 0.6514 0.6976 0.9335; 0.8455 0.9412 0.9350"}}, "run_times": ["one phase's search with PET-MAD, and its r²SCAN+rVV10 relaxations in our DFT code, 2 runs (96 atoms): 187 to 285 s each on 8 vCPUs (AMD EPYC).", "one phase's r²SCAN+rVV10 relaxations in our DFT code as a clamped film, with starts and steps from PET-MAD (96 atoms): 275 s on 8 vCPUs (Intel Xeon).", "r²SCAN+rVV10 relaxations and responses to fields and strains, for 1 phase, in our DFT code (96 atoms): 1,334 s on 16 vCPUs (Intel Xeon 6975P-C).", "the phases relaxed again in r²SCAN, in our DFT code, with steps from PET-MAD (96 atoms): 167 s on 8 vCPUs (AMD EPYC).", "r²SCAN relaxations and responses to fields and strains, for 1 phase, in our DFT code (96 atoms): 723 s on 16 vCPUs (Intel Xeon).", "the phases relaxed again in PBEsol, in our DFT code, with steps from PET-MAD (96 atoms): 179 s on 8 vCPUs (AMD EPYC).", "PBEsol relaxations and responses to fields and strains, for 1 phase, in our DFT code (96 atoms): 595 s on 16 vCPUs (Intel Xeon).", "the phases relaxed again in LDA, in our DFT code, with steps from PET-MAD (96 atoms): 172 s on 8 vCPUs (AMD EPYC).", "LDA relaxations and responses to fields and strains, for 1 phase, in our DFT code (96 atoms): 539 s on 16 vCPUs (Intel Xeon 6975P-C).", "HSE06 single points in our DFT code, with a search for lower electronic states (96 atoms): 347 s on 16 vCPUs (Intel Xeon)."]}